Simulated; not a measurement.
{"formula": "Mo2Al8Si", "space_group": "C2/m", "property": "orbital make-up of the electronic states", "method": {"name": "r²SCAN, with Löwdin's projections of the states", "program": "our DFT code", "known_error": "In our tests on 61 crystals, our DFT code and VASP agreed within 0.05 eV on a centre and 1 point on a share nine times in ten, but another choice of orbitals often changes a share by 10 to 60% of itself, and typically moves a centre by 0.1 eV, or by 0.3 for an early metal's d and 0.7 for a metal's p."}, "notes": ["Our DFT code projects the states on free atoms' orbitals, made orthogonal by Löwdin's method, and our own script averages over energy, so counts and shares are approximate.", "A shell's centre is the mean energy of the middle 80% of its filled states, over all its element's atoms, and its marks are the means around their 10% and 90% points. Its count includes its share of the bonds, so a formally empty shell has one too.", "Energies are from the Fermi level, and states are counted down to −17 eV. A shell may have gaps between its marks, so its centre is a mean and needn't be a level. Weight in a distant band can pull a mark far out, and the centre too.", "Densities of states are of both spins, and are converged to about 5%, except beside narrow peaks and in dips. Those at the Fermi level are averaged over about 0.1 eV, so beside a steep edge they take in its tail.", "The rest of the states lies in shells that aren't named, such as most elements' outer s, or in no orbital, as between the atoms. Most metals' empty p shells aren't projected on, so their neighbours' counts and shares take in part of that weight."], "values": {"filled_shells": {"Mo 4d": {"electrons_per_atom": 5.9, "centre_eV": -2.46, "lower_mark_eV": -5.3, "upper_mark_eV": -0.6}, "Al 3p": {"electrons_per_atom": 2.0, "centre_eV": -4.15, "lower_mark_eV": -8.6, "upper_mark_eV": -1.0}, "Si 3p": {"electrons_per_atom": 2.5, "centre_eV": -3.91, "lower_mark_eV": -7.4, "upper_mark_eV": -1.6}}, "states_at_the_fermi_level_per_eV_per_atom": 0.35, "mean_states_per_eV_per_atom_in_ranges_from_the_fermi_level": {"−1.5 to 0 eV": 0.43, "−0.3 to 0 eV": 0.35, "0 to 0.3 eV": 0.3, "0 to 1.5 eV": 0.32}, "shares_at_the_fermi_level_percent": {"Mo 4d": 44, "Al 3p": 38, "Si 3p": 2, "the rest": 16}, "states_at_the_fermi_level_per_eV_per_atom_of_its_element": {"Mo 4d": 0.87, "Al 3p": 0.18, "Si 3p": 0.086}}, "structure": {"cell": {"a": 6.704, "b": 8.086, "c": 6.752, "beta": 106.41}, "sites": [["Mo", "4i", 0.361, 0, 0.6651], ["Al", "4g", 0, 0.3046, 0], ["Al", "4i", 0.1775, 0, 0.9609], ["Al", "8j", 0.1951, 0.3061, 0.6678], ["Si", "2c", 0, 0, 0.5]], "relaxed_in": "r²SCAN", "starting_structure": "a calculated one from the Alexandria database"}, "ground_state": {"method": "r²SCAN", "program": "our DFT code", "energy_above_hull_meV_per_atom": 109, "magnetic_order": "none"}, "notes_on_the_results": {"notes": ["Within 1.5 eV of the Fermi level the density of states, per eV and atom and averaged over about 0.1 eV, is highest (0.56) at −0.75 eV. Within 1.5 eV of the Fermi level it is lowest (0.24) at +0.60 eV."]}, "run_times": {"this_property": ["Our DFT code, r²SCAN single point with density of states (11 atoms, 294 k-points, 1,690-point k-mesh for the density of states): 25 s on 16 vCPUs (AMD EPYC)."]}}